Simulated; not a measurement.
{"formula": "MgNi8", "space_group": "I4/mmm", "property": "orbital make-up of the electronic states", "method": {"name": "r²SCAN, with Löwdin's projections of the states", "program": "our DFT code", "known_error": "In our tests on 61 crystals, our DFT code and VASP agreed within 0.05 eV on a centre and 1 point on a share nine times in ten, but another choice of orbitals often changes a share by 10 to 60% of itself, and typically moves a centre by 0.1 eV, or by 0.3 for an early metal's d and 0.7 for a metal's p."}, "notes": ["Our DFT code projects the states on free atoms' orbitals, made orthogonal by Löwdin's method, and our own script averages over energy, so counts and shares are approximate.", "A shell's centre is the mean energy of the middle 80% of its filled states, over all its element's atoms, and its marks are the means around their 10% and 90% points. Its count includes its share of the bonds, so a formally empty shell has one too.", "Energies are from the Fermi level, and states are counted down to −12 eV. A shell may have gaps between its marks, so its centre is a mean and needn't be a level. Weight in a distant band can pull a mark far out, and the centre too.", "Densities of states are of both spins, and are converged to about 5%, except beside narrow peaks and in dips. Those at the Fermi level are averaged over about 0.1 eV, so beside a steep edge they take in its tail.", "The rest of the states lies in shells that aren't named, such as most elements' outer s, or in no orbital, as between the atoms. Most metals' empty p shells aren't projected on, so their neighbours' counts and shares take in part of that weight.", "The remaining notes are on the crystal's structure and ground state.", "r²SCAN can give a metal moments that are too large, or that the real one lacks, and can choose the wrong order."], "structure": {"cell": {"a": 7.508, "c": 3.527}, "sites": [["Mg", "2a", 0, 0, 0], ["Ni", "8h", 0.3272, 0.3272, 0], ["Ni", "8i", 0.3378, 0, 0]], "relaxed_in": "r²SCAN", "starting_structure": "a calculated one from the Alexandria database"}, "values": {"filled_shells": {"Ni 3d": {"electrons_per_atom": 8.9, "centre_eV": -2.14, "lower_mark_eV": -4.0, "upper_mark_eV": -0.7}}, "states_at_the_fermi_level_per_eV_per_atom": 1.03, "mean_states_per_eV_per_atom_in_ranges_from_the_fermi_level": {"−1.5 to 0 eV": 1.9, "−0.3 to 0 eV": 1.24, "0 to 0.3 eV": 0.95, "0 to 1.5 eV": 0.58}, "shares_at_the_fermi_level_percent": {"Ni 3d": 90, "the rest": 10}, "states_at_the_fermi_level_per_eV_per_atom_of_its_element": {"Ni 3d": 1.04}}, "ground_state": {"method": "r²SCAN", "program": "our DFT code", "energy_above_hull_meV_per_atom": 60, "magnetic_order": "ferromagnetic"}, "notes_on_the_results": {"notes": ["Within 1.5 eV of the Fermi level the density of states, per eV and atom and averaged over about 0.1 eV, is highest (3.11) at −1.00 eV. Within 1.5 eV of the Fermi level it is lowest (0.28) at +1.35 eV."]}, "run_times": {"this_property": ["Our DFT code, r²SCAN single point with density of states (9 atoms, 11×11×11 k-mesh, 21×21×21 k-mesh for the density of states, spin-polarised): 99 s on 16 vCPUs (AMD EPYC)."]}}